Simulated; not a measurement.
{"formula": "MgHf2Ti2", "space_group": "Cmmm", "property": "relaxed structure and formation energy", "method": {"name": "r²SCAN", "program": "dft", "known_error": "On alloys and other crystals with few anions or none in our tests, it missed measured formation enthalpies by 0.05 eV per atom and volumes by 1.5% on average. Its competing phases and elements may have used any of our builds. Put on one zero, their energies agreed within 0.13 meV per atom in nine of ten, but about one magnetic run in fifty ended in another state."}, "notes": ["A learned potential took the relaxation's first steps, and DFT finished it. No distortion of lower symmetry was looked for, except any that an order of spins or orbitals brings, so the crystal may be unstable against one.", "The values with spin–orbit coupling rest on a further run, with no atom moved. All the others leave it out.", "The hull is built from a list of measured and predicted phases of these elements, in the same method. Most of those were relaxed by a learned potential and then loosely by DFT, which in a few left the potential's cell as it was.", "In our tests the cohesive energies of 22 transition metals missed by 0.4 eV per atom on average, and a compound carries its elements' errors in proportion.", "The states at the Fermi level are averaged over about 0.1 eV.", "The formation energy is relative to hcp Mg, hcp Hf and ω-Ti (lower in r²SCAN than its usual form).", "Our list of phases has no other structure of this formula, so none was compared."], "structure": {"cell": {"a": 4.699, "b": 14.35, "c": 2.987}, "sites": [["Mg", "2a", 0, 0, 0], ["Hf", "4j", 0, 0.387, 0.5], ["Ti", "4i", 0, 0.2111, 0]], "relaxed_in": "r²SCAN", "before_relaxation": {"source": "a calculated one from the Alexandria database", "space_group": "Cmmm", "cell": {"a": 4.681, "b": 14.421, "c": 2.996}, "sites": [["Mg", "2a", 0, 0, 0], ["Hf", "4j", 0, 0.3874, 0.5], ["Ti", "4i", 0, 0.2112, 0]]}}, "values": {"formation_energy_eV_per_atom": 0.066, "energy_above_hull_meV_per_atom": 79, "cohesive_energy_eV_per_atom": 4.69, "band_gap_eV": 0.0, "states_at_fermi_level_per_eV_per_atom": 0.87, "unenhanced_sommerfeld_coefficient_mJ_per_K2_per_mol_of_atoms": 2.04, "density_g_per_cm3": 7.87, "volume_Å3_per_atom": 20.14, "magnetic_order": "none", "formation_energy_with_spin_orbit_eV_per_atom": 0.065, "band_gap_with_spin_orbit_eV": 0.0, "states_at_fermi_level_with_spin_orbit_per_eV_per_atom": 0.86, "dimensions_of_bonding": 3, "is_polar": false, "nearest_neighbours_Å": {"Ti–Ti": 2.6, "Hf–Ti": 2.93, "Mg–Mg": 2.99}, "neighbours": {"Mg": "2 Mg at 2.99 Å, 2 Ti at 3.03 Å and 8 Hf at 3.22 Å [cuboctahedron]", "Hf": "6 Ti (2 at 2.93 and 4 at 3.12 Å), 3 Hf (2 at 2.99 and 1 at 3.24 Å) and 4 Mg at 3.22 Å", "Ti": "4 Ti (2 at 2.60 and 2 at 2.99 Å, the nearest two 129° apart), 6 Hf (2 at 2.93 and 4 at 3.12 Å) and 1 Mg at 3.03 Å"}, "lowest_mixture_of_other_formulas": [{"formula": "HfTi2", "space_group": "P6/mmm", "share_of_atoms": 0.6, "formation_energy_eV_per_atom": -0.017, "structure_is_from": "OQMD"}, {"formula": "MgHf", "space_group": "P4/nmm", "share_of_atoms": 0.4, "formation_energy_eV_per_atom": -0.007, "structure_is_from": "Alexandria"}], "energy_above_that_mixture_meV_per_atom": 79}, "notes_on_the_results": {"notes": ["No lower state came from starting with parallel or opposed spins."]}, "run_times": {"relaxation_and_ground_state": ["The learned potential PET-MAD, first guess at the structure, which DFT may not use (5 atoms): 12 s on 4 vCPUs (Intel Xeon).", "r²SCAN single point, 12 runs: from 8 s (5 atoms, 432 k-points, light settings) to 53 s (5 atoms, 432 k-points, spin-polarised, light settings) on 4 vCPUs (Intel Xeon), summing to 5.4 min.", "r²SCAN single point (10 atoms, 216 k-points, spin-polarised, light settings): 22 s on 16 vCPUs (Intel Xeon).", "r²SCAN relaxation (5 atoms, 384 k-points, 6 steps): 27 s on 4 vCPUs (Intel Xeon).", "r²SCAN single point with band energies (5 atoms, 432 k-points, bands at 359 k-points): 16 s on 4 vCPUs (Intel Xeon).", "r²SCAN single point with density of states (5 atoms, 256 k-points, 2,048-point k-mesh for the density of states): 20 s on 4 vCPUs (Intel Xeon).", "r²SCAN+SOC single point with density of states (5 atoms, 256 k-points, 2,048-point k-mesh for the density of states): 32 s on 16 vCPUs (Intel Xeon).", "Together these used 41 vCPU-minutes."]}}